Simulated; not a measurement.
{"formula": "CsRb3Cd2Pb2", "space_group": "Pm", "property": "elastic stiffness", "method": {"name": "r²SCAN, from the stresses under strains of about 1% with the atoms relaxed, at 0 K", "program": "dft", "known_error": "In our tests of r²SCAN on semiconductors and insulators without moments, the bulk modulus was typically 6% from the measured one (167 crystals), and the shear modulus 4%, mostly too high (57). The strained cells have tetrahedra with Blöchl's correction."}, "notes": ["The constants are the independent ones, in Voigt's notation, with x along a and y in the plane of a and b.", "The first three moduli are a polycrystal's, as Hill's means of Reuss's and Voigt's bounds, and they give the sound speeds and the Debye temperature. The hydrostatic bulk modulus is a single crystal's, in the limit of zero pressure. The minimum conductivity is Cahill's estimate of what vibrations alone would carry in the same solid fully disordered, at high temperature, and isn't the crystal's.", "An elastically stable crystal can still have unstable vibrations.", "The values leave out spin–orbit coupling.", "The remaining notes are on the crystal's structure and ground state.", "Without spin–orbit coupling, the gap in r²SCAN of a compound of Pb, Bi or Po can be far wider than the real one, as it is in PbTe and Bi₂Te₃."], "structure": {"cell": {"a": 7.209, "b": 6.87, "c": 7.459, "beta": 105.98}, "sites": [["Cs", "1a", 0, 0, 0], ["Rb", "1a", 0.3428, 0, 0.6641], ["Rb", "1b", 0.0606, 0.5, 0.3582], ["Rb", "1b", 0.7134, 0.5, 0.6928], ["Cd", "2c", 0.5341, 0.2499, 0.1785], ["Pb", "1a", 0.7776, 0, 0.4476], ["Pb", "1b", 0.2792, 0.5, 0.9189]], "relaxed_in": "r²SCAN", "starting_structure": "a calculated one from the Open Quantum Materials Database"}, "values": {"bulk_modulus_GPa": 12.0, "shear_modulus_GPa": 5.7, "young_modulus_GPa": 14.8, "poisson_ratio": 0.3, "elastically_stable": true, "elastic_constants_GPa": {"C11": 18.8, "C12": 6.5, "C13": 10.9, "C22": 18.1, "C23": 9.9, "C33": 17.1, "C44": 9.8, "C55": 7.9, "C66": 6.1, "C15": -2.6, "C25": 2.9, "C35": 1.2, "C46": 3.1}, "density_g_per_cm3": 4.81, "hydrostatic_bulk_modulus_GPa": 12.0, "bulk_modulus_bounds_GPa": [12.0, 12.1], "shear_modulus_bounds_GPa": [4.9, 6.5], "universal_anisotropy_index": 1.7, "bulk_over_shear_modulus": 2.11, "young_moduli_along_x_y_z_GPa": [10.3, 11.6, 8.2], "linear_compressibilities_along_x_y_z_per_TPa": [28.1, 34.8, 20.9], "longitudinal_sound_speed_km_per_s": 2.02, "transverse_sound_speed_km_per_s": 1.09, "mean_sound_speed_km_per_s": 1.21, "debye_temperature_K": 102, "minimum_lattice_thermal_conductivity_W_per_m_K": 0.19}, "ground_state": {"method": "r²SCAN", "program": "dft", "energy_above_hull_meV_per_atom": 2, "magnetic_order": "none"}, "run_times": {"this_property": ["r²SCAN relaxation in a fixed cell for the elastic constants, 8 runs (8 atoms, 900 k-points): from 74 s (3 steps) to 2.9 min (4 steps) on 16 vCPUs (Intel Xeon), summing to 17 min."]}}